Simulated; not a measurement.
{"material": "amorphous Al₀.₉Ba₀.₁O₁.₀₅N₀.₂₆ on GaN", "family": "amorphous insulators on GaN and silicon carbide", "design": {"channel": "GaN", "host": "Al", "guest": "Ba", "share": 0.1, "nitrogen": 0.2}, "what": "one periodic stack of amorphous Al₀.₉Ba₀.₁O₁.₀₅N₀.₂₆ and GaN(0001), with two interfaces", "formula": "Al51Ba6Ga120H18N137O66", "method": "Quenched from the melt with the learned potential PET-MAD, and partly relaxed in r²SCAN with the channel's inner planes held. The barriers use this stack's line-up, HSE06 edges for the channel, and dielectric-dependent PBE0 edges for the vibrating glass. The channel is two mirrored halves, whose backs are capped with hydrogen and face each other across a gap.", "check_against_measurements": {"summary": "Barriers for holes were compared with 18 photoemission values from three groups, mostly of simple oxides on GaN. A change of insulator within one group's values was 0.63 eV off, against 1.03 eV for predicting no change, but among the metal oxides alone it was hardly better than predicting no change. Barriers for electrons failed the same check (1.6 eV off, no better than no change), and oxynitrides, the interface's own dipole and the other properties are unchecked.", "properties": {"barrier for holes": {"bar": "missed, with an error in a change of 0.63 eV, where 0.5 was allowed and predicting no change gives 1.03", "least_change_taken_as_resolved": "0.65 eV"}}, "failed": {"barrier for electrons": "an error in a change of 1.63 eV, against a bar of 0.50 and 1.60 for predicting no change"}}, "known_limit": "Against 12 measured cases on GaN and SiC, ten of this method's conduction edges were within about 0.8 eV, as often high as low. MgO's was about 3 eV too low, and that of an oxide of Al and Ti 1.5 eV too high. So a change in the barrier for electrons between insulators was no better than predicting none.", "caveats": ["By our own rule, a cell is partly crystallised if its cations' strongest Bragg peak is over half a perfect crystal's. Glassy ones have 0.15 to 0.4 of it, and some lie between.", "The hybrid's gaps of these glasses can miss those of real films by about 2 eV either way. Silica's is 9.9 eV against a measured 8.9 (Afanas'ev and Stesmans, 2000), and MgO's barriers on GaN are 2.3 eV for holes and 0.1 for electrons, against a measured 1.2 and 2.8 (Supardan and colleagues, 2019)."], "against_photoemission": "This very pair wasn't compared. In the check's Al₂O₃ on GaN, the insulator's conduction edge over the channel's valence edge is 0.13 eV above the median of 3 series of measurements (whose values span 0.8 eV), and the barrier for holes is within 0.1 eV of the median of 2 series of measurements (whose values span 0.8 eV). Nitrogen moves the valence edge, and this design may miss by another amount.", "quench_ps": 13.8, "partly_crystallised": false, "strongest_bragg_peak_of_the_cations": 0.147, "barriers_ev": {"electrons": 2.609, "holes": -0.348}, "r2scan_gap_at_one_k_point_ev": 0.162, "largest_force_left_ev_angstrom": 0.037, "structure_from_learned_potential": {"lattice_angstrom": [[9.567, 5.524, 0.0], [-9.567, 5.524, 0.0], [0.0, 0.0, 48.226]], "sites_fractional": [["Ga", 0.0072, 0.5084, 0.5791], ["Ga", 0.1725, 0.8475, 0.5805], ["Ga", 0.9929, 0.0014, 0.5844], ["Ga", 0.1678, 0.3383, 0.5834], ["Ga", 0.3356, 0.6706, 0.5812], ["Ga", 0.3294, 0.1692, 0.5813], ["Ga", 0.4986, 0.5015, 0.5807], ["Ga", 0.6675, 0.834, 0.5836], ["Ga", 0.4994, 0.9982, 0.5798], ["Ga", 0.6581, 0.3256, 0.5831], ["Ga", 0.8402, 0.6724, 0.5805], ["Ga", 0.8336, 0.1746, 0.5822], ["N", 0.1728, 0.6786, 0.5676], ["N", 0.3399, 0.0101, 0.567], ["N", 0.1616, 0.1682, 0.5699], ["N", 0.3307, 0.5018, 0.5681], ["N", 0.5027, 0.833, 0.5682], ["N", 0.4999, 0.3344, 0.5682], ["N", 0.6699, 0.6689, 0.5694], ["N", 0.8301, 0.0045, 0.5697], ["N", 0.667, 0.1671, 0.5683], ["N", 0.8299, 0.4968, 0.5704], ["N", 0.0001, 0.8409, 0.5675], ["N", 0.0027, 0.3379, 0.5685], ["Ga", 0.1685, 0.6692, 0.5274], ["Ga", 0.3342, 0.0016, 0.5272], ["Ga", 0.1654, 0.1664, 0.5286], ["Ga", 0.3323, 0.4997, 0.5278], ["Ga", 0.5007, 0.8329, 0.5278], ["Ga", 0.5001, 0.333, 0.5279], ["Ga", 0.6671, 0.6675, 0.5283], ["Ga", 0.833, 0.0003, 0.5287], ["Ga", 0.6672, 0.1669, 0.5278], ["Ga", 0.832, 0.499, 0.5283], ["Ga", 0.0003, 0.8352, 0.5277], ["Ga", 0.0007, 0.3331, 0.5279], ["N", 0.0, 0.5, 0.5147], ["N", 0.1667, 0.8333, 0.5147], ["N", 0.0, 0.0, 0.5147], ["N", 0.1667, 0.3333, 0.5147], ["N", 0.3333, 0.6667, 0.5147], ["N", 0.3333, 0.1667, 0.5147], ["N", 0.5, 0.5, 0.5147], ["N", 0.6667, 0.8333, 0.5147], ["N", 0.5, 0.0, 0.5147], ["N", 0.6667, 0.3333, 0.5147], ["N", 0.8333, 0.6667, 0.5147], ["N", 0.8333, 0.1667, 0.5147], ["Ga", 0.0, 0.5, 0.4741], ["Ga", 0.1667, 0.8333, 0.4741], ["Ga", 0.0, 0.0, 0.4741], ["Ga", 0.1667, 0.3333, 0.4741], ["Ga", 0.3333, 0.6667, 0.4741], ["Ga", 0.3333, 0.1667, 0.4741], ["Ga", 0.5, 0.5, 0.4741], ["Ga", 0.6667, 0.8333, 0.4741], ["Ga", 0.5, 0.0, 0.4741], ["Ga", 0.6667, 0.3333, 0.4741], ["Ga", 0.8333, 0.6667, 0.4741], ["Ga", 0.8333, 0.1667, 0.4741], ["N", 0.1667, 0.6667, 0.4608], ["N", 0.3333, 1.0, 0.4608], ["N", 0.1667, 0.1667, 0.4608], ["N", 0.3333, 0.5, 0.4608], ["N", 0.5, 0.8333, 0.4608], ["N", 0.5, 0.3333, 0.4608], ["N", 0.6667, 0.6667, 0.4608], ["N", 0.8333, 1.0, 0.4608], ["N", 0.6667, 0.1667, 0.4608], ["N", 0.8333, 0.5, 0.4608], ["N", 0.0, 0.8333, 0.4608], ["N", 1.0, 0.3333, 0.4608], ["Ga", 0.1667, 0.6667, 0.4202], ["Ga", 0.3333, 1.0, 0.4202], ["Ga", 0.1667, 0.1667, 0.4202], ["Ga", 0.3333, 0.5, 0.4202], ["Ga", 0.5, 0.8333, 0.4202], ["Ga", 0.5, 0.3333, 0.4202], ["Ga", 0.6667, 0.6667, 0.4202], ["Ga", 0.8333, 1.0, 0.4202], ["Ga", 0.6667, 0.1667, 0.4202], ["Ga", 0.8333, 0.5, 0.4202], ["Ga", 0.0, 0.8333, 0.4202], ["Ga", 1.0, 0.3333, 0.4202], ["N", 0.0, 0.5, 0.407], ["N", 0.1667, 0.8333, 0.407], ["N", 0.0, 0.0, 0.407], ["N", 0.1667, 0.3333, 0.407], ["N", 0.3333, 0.6667, 0.407], ["N", 0.3333, 0.1667, 0.407], ["N", 0.5, 0.5, 0.407], ["N", 0.6667, 0.8333, 0.407], ["N", 0.5, 0.0, 0.407], ["N", 0.6667, 0.3333, 0.407], ["N", 0.8333, 0.6667, 0.407], ["N", 0.8333, 0.1667, 0.407], ["Ga", 0.0, 0.5, 0.3664], ["Ga", 0.1667, 0.8333, 0.3664], ["Ga", 0.0, 0.0, 0.3664], ["Ga", 0.1667, 0.3333, 0.3664], ["Ga", 0.3333, 0.6667, 0.3664], ["Ga", 0.3333, 0.1667, 0.3664], ["Ga", 0.5, 0.5, 0.3664], ["Ga", 0.6667, 0.8333, 0.3664], ["Ga", 0.5, 0.0, 0.3664], ["Ga", 0.6667, 0.3333, 0.3664], ["Ga", 0.8333, 0.6667, 0.3664], ["Ga", 0.8333, 0.1667, 0.3664], ["N", 0.1667, 0.6667, 0.3531], ["N", 0.3333, 1.0, 0.3531], ["N", 0.1667, 0.1667, 0.3531], ["N", 0.3333, 0.5, 0.3531], ["N", 0.5, 0.8333, 0.3531], ["N", 0.5, 0.3333, 0.3531], ["N", 0.6667, 0.6667, 0.3531], ["N", 0.8333, 1.0, 0.3531], ["N", 0.6667, 0.1667, 0.3531], ["N", 0.8333, 0.5, 0.3531], ["N", 0.0, 0.8333, 0.3531], ["N", 1.0, 0.3333, 0.3531], ["H", 0.3333, 1.0, 0.332], ["H", 0.1667, 0.1667, 0.332], ["H", 0.3333, 0.5, 0.332], ["H", 0.5, 0.8333, 0.332], ["H", 0.6667, 0.6667, 0.332], ["H", 0.6667, 0.1667, 0.332], ["H", 0.8333, 0.5, 0.332], ["H", 0.0, 0.8333, 0.332], ["H", 1.0, 0.3333, 0.332], ["Ga", 0.0065, 0.5109, 0.0031], ["Ga", 0.1729, 0.8399, 0.0011], ["Ga", 0.0057, 0.0102, 0.9982], ["Ga", 0.1705, 0.3422, 0.9995], ["Ga", 0.3439, 0.6747, 0.9978], ["Ga", 0.3401, 0.1745, 0.0014], ["Ga", 0.5096, 0.5045, 0.0004], ["Ga", 0.6753, 0.8335, 0.9996], ["Ga", 0.5082, 0.0024, 0.0014], ["Ga", 0.6706, 0.3357, 0.0013], ["Ga", 0.84, 0.6728, 0.0024], ["Ga", 0.8412, 0.1762, 0.0009], ["N", 0.1782, 0.6748, 0.0134], ["N", 0.3425, 0.0068, 0.013], ["N", 0.1724, 0.1747, 0.0128], ["N", 0.3427, 0.5084, 0.0116], ["N", 0.5077, 0.8374, 0.0132], ["N", 0.5051, 0.337, 0.0141], ["N", 0.6726, 0.6681, 0.0148], ["N", 0.8398, 0.0075, 0.0122], ["N", 0.6711, 0.1689, 0.0136], ["N", 0.835, 0.5026, 0.0141], ["N", 0.0066, 0.8433, 0.0134], ["N", 0.0034, 0.3411, 0.0146], ["Ga", 0.1693, 0.668, 0.0541], ["Ga", 0.3347, 0.001, 0.0541], ["Ga", 0.1667, 0.1675, 0.0536], ["Ga", 0.3347, 0.5015, 0.0531], ["Ga", 0.5008, 0.8331, 0.0538], ["Ga", 0.5005, 0.3341, 0.0544], ["Ga", 0.667, 0.6667, 0.0545], ["Ga", 0.8345, 0.0007, 0.0534], ["Ga", 0.6674, 0.1667, 0.0544], ["Ga", 0.8331, 0.5001, 0.0546], ["Ga", 0.0009, 0.8353, 0.054], ["Ga", 0.0005, 0.3338, 0.0545], ["N", 0.0, 0.5, 0.0671], ["N", 0.1667, 0.8333, 0.0671], ["N", 0.0, 0.0, 0.0671], ["N", 0.1667, 0.3333, 0.0671], ["N", 0.3333, 0.6667, 0.0671], ["N", 0.3333, 0.1667, 0.0671], ["N", 0.5, 0.5, 0.0671], ["N", 0.6667, 0.8333, 0.0671], ["N", 0.5, 0.0, 0.0671], ["N", 0.6667, 0.3333, 0.0671], ["N", 0.8333, 0.6667, 0.0671], ["N", 0.8333, 0.1667, 0.0671], ["Ga", 0.0, 0.5, 0.1077], ["Ga", 0.1667, 0.8333, 0.1077], ["Ga", 0.0, 0.0, 0.1077], ["Ga", 0.1667, 0.3333, 0.1077], ["Ga", 0.3333, 0.6667, 0.1077], ["Ga", 0.3333, 0.1667, 0.1077], ["Ga", 0.5, 0.5, 0.1077], ["Ga", 0.6667, 0.8333, 0.1077], ["Ga", 0.5, 0.0, 0.1077], ["Ga", 0.6667, 0.3333, 0.1077], ["Ga", 0.8333, 0.6667, 0.1077], ["Ga", 0.8333, 0.1667, 0.1077], ["N", 0.1667, 0.6667, 0.121], ["N", 0.3333, 1.0, 0.121], ["N", 0.1667, 0.1667, 0.121], ["N", 0.3333, 0.5, 0.121], ["N", 0.5, 0.8333, 0.121], ["N", 0.5, 0.3333, 0.121], ["N", 0.6667, 0.6667, 0.121], ["N", 0.8333, 1.0, 0.121], ["N", 0.6667, 0.1667, 0.121], ["N", 0.8333, 0.5, 0.121], ["N", 0.0, 0.8333, 0.121], ["N", 1.0, 0.3333, 0.121], ["Ga", 0.1667, 0.6667, 0.1616], ["Ga", 0.3333, 1.0, 0.1616], ["Ga", 0.1667, 0.1667, 0.1616], ["Ga", 0.3333, 0.5, 0.1616], ["Ga", 0.5, 0.8333, 0.1616], ["Ga", 0.5, 0.3333, 0.1616], ["Ga", 0.6667, 0.6667, 0.1616], ["Ga", 0.8333, 1.0, 0.1616], ["Ga", 0.6667, 0.1667, 0.1616], ["Ga", 0.8333, 0.5, 0.1616], ["Ga", 0.0, 0.8333, 0.1616], ["Ga", 1.0, 0.3333, 0.1616], ["N", 0.0, 0.5, 0.1748], ["N", 0.1667, 0.8333, 0.1748], ["N", 0.0, 0.0, 0.1748], ["N", 0.1667, 0.3333, 0.1748], ["N", 0.3333, 0.6667, 0.1748], ["N", 0.3333, 0.1667, 0.1748], ["N", 0.5, 0.5, 0.1748], ["N", 0.6667, 0.8333, 0.1748], ["N", 0.5, 0.0, 0.1748], ["N", 0.6667, 0.3333, 0.1748], ["N", 0.8333, 0.6667, 0.1748], ["N", 0.8333, 0.1667, 0.1748], ["Ga", 0.0, 0.5, 0.2154], ["Ga", 0.1667, 0.8333, 0.2154], ["Ga", 0.0, 0.0, 0.2154], ["Ga", 0.1667, 0.3333, 0.2154], ["Ga", 0.3333, 0.6667, 0.2154], ["Ga", 0.3333, 0.1667, 0.2154], ["Ga", 0.5, 0.5, 0.2154], ["Ga", 0.6667, 0.8333, 0.2154], ["Ga", 0.5, 0.0, 0.2154], ["Ga", 0.6667, 0.3333, 0.2154], ["Ga", 0.8333, 0.6667, 0.2154], ["Ga", 0.8333, 0.1667, 0.2154], ["N", 0.1667, 0.6667, 0.2287], ["N", 0.3333, 1.0, 0.2287], ["N", 0.1667, 0.1667, 0.2287], ["N", 0.3333, 0.5, 0.2287], ["N", 0.5, 0.8333, 0.2287], ["N", 0.5, 0.3333, 0.2287], ["N", 0.6667, 0.6667, 0.2287], ["N", 0.8333, 1.0, 0.2287], ["N", 0.6667, 0.1667, 0.2287], ["N", 0.8333, 0.5, 0.2287], ["N", 0.0, 0.8333, 0.2287], ["N", 1.0, 0.3333, 0.2287], ["H", 0.3333, 1.0, 0.2498], ["H", 0.1667, 0.1667, 0.2498], ["H", 0.3333, 0.5, 0.2498], ["H", 0.5, 0.8333, 0.2498], ["H", 0.6667, 0.6667, 0.2498], ["H", 0.6667, 0.1667, 0.2498], ["H", 0.8333, 0.5, 0.2498], ["H", 0.0, 0.8333, 0.2498], ["H", 1.0, 0.3333, 0.2498], ["Al", 0.557, 0.8319, 0.9436], ["O", 0.7736, 0.7215, 0.8631], ["O", 0.0032, 0.5326, 0.9642], ["O", 0.0372, 0.7498, 0.7545], ["Al", 0.8598, 0.1878, 0.6938], ["Al", 0.4916, 0.836, 0.6363], ["O", 0.3069, 0.8471, 0.9104], ["O", 0.2911, 0.2997, 0.784], ["Al", 0.5317, 0.0074, 0.6789], ["O", 0.1422, 0.3678, 0.9641], ["Al", 0.1876, 0.2715, 0.8135], ["O", 0.4024, 0.1458, 0.7528], ["Al", 0.818, 0.6253, 0.8899], ["O", 0.1656, 0.0832, 0.8223], ["O", 0.7655, 0.8131, 0.6779], ["O", 0.5375, 0.3101, 0.9121], ["Ba", 0.9021, 0.2991, 0.7628], ["N", 0.8488, 0.4578, 0.6564], ["O", 0.6363, 0.9583, 0.6591], ["O", 0.8501, 0.672, 0.9636], ["Al", 0.0812, 0.7847, 0.6954], ["Al", 0.6336, 0.7167, 0.8861], ["Al", 0.3768, 0.8739, 0.8], ["Al", 0.691, 0.6555, 0.9481], ["Al", 0.3942, 0.4542, 0.702], ["O", 0.4476, 0.0979, 0.6674], ["O", 0.4752, 0.481, 0.6177], ["N", 0.9959, 0.6805, 0.9101], ["O", 0.5284, 0.9945, 0.9572], ["O", 0.8107, 0.5573, 0.8211], ["O", 0.5482, 0.1982, 0.8622], ["N", 0.6733, 0.7994, 0.9624], ["N", 0.8239, 0.4637, 0.8765], ["N", 0.3568, 0.8515, 0.7631], ["O", 0.0462, 0.7695, 0.6595], ["Al", 0.9971, 0.181, 0.635], ["N", 0.9858, 0.3174, 0.8632], ["O", 0.4772, 0.6674, 0.8667], ["Al", 0.7632, 0.6867, 0.8253], ["O", 0.5479, 0.4871, 0.9627], ["Al", 0.4618, 0.0253, 0.75], ["O", 0.1371, 0.5751, 0.7673], ["O", 0.1829, 0.9135, 0.6154], ["N", 0.1941, 0.8054, 0.8146], ["O", 0.7596, 0.4517, 0.7517], ["O", 0.8271, 0.0903, 0.7234], ["Al", 0.8648, 0.4521, 0.8374], ["O", 0.4707, 0.9741, 0.618], ["N", 0.985, 0.1731, 0.8091], ["Ba", 0.6631, 0.5743, 0.6533], ["Ba", 0.4312, 0.6114, 0.7623], ["Al", 0.2743, 0.2, 0.7544], ["O", 0.6161, 0.8154, 0.7321], ["O", 0.3374, 0.5731, 0.7069], ["O", 0.8401, 0.2213, 0.9623], ["O", 0.4169, 0.8901, 0.8594], ["O", 0.5247, 0.0094, 0.7154], ["Al", 0.0101, 0.5324, 0.8921], ["O", 0.3474, 0.691, 0.8123], ["O", 0.6376, 0.0876, 0.7612], ["Ba", 0.589, 0.3414, 0.7955], ["N", 0.9629, 0.9982, 0.6254], ["Al", 0.1892, 0.7334, 0.7485], ["O", 0.0973, 0.9323, 0.7101], ["N", 0.5798, 0.8519, 0.9055], ["O", 0.2047, 0.7425, 0.7112], ["Al", 0.7817, 0.9364, 0.6526], ["O", 0.0562, 0.5489, 0.6164], ["Al", 0.1448, 0.4658, 0.85], ["Al", 0.3304, 0.8529, 0.9459], ["Al", 0.9643, 0.4867, 0.6861], ["O", 0.689, 0.1701, 0.9102], ["Al", 0.1609, 0.6321, 0.8015], ["O", 0.8329, 0.7584, 0.7353], ["N", 0.2734, 0.4224, 0.8365], ["O", 0.857, 0.2118, 0.6213], ["Al", 0.0373, 0.0808, 0.9219], ["Al", 0.7143, 0.033, 0.8939], ["N", 0.1676, 0.3449, 0.6255], ["Al", 0.8705, 0.6162, 0.7396], ["Al", 0.3367, 0.342, 0.6351], ["N", 0.1492, 0.0068, 0.9131], ["O", 0.3437, 0.669, 0.6208], ["O", 0.7164, 0.0644, 0.8573], ["O", 0.8942, 0.6994, 0.6185], ["Al", 0.5541, 0.0594, 0.8459], ["O", 0.1451, 0.2511, 0.909], ["O", 0.0456, 0.5113, 0.8252], ["Al", 0.8741, 0.2002, 0.8355], ["Al", 0.969, 0.6118, 0.6377], ["Al", 0.0078, 0.0271, 0.7989], ["O", 0.8857, 0.0843, 0.9072], ["O", 0.9328, 0.8534, 0.8138], ["Al", 0.0313, 0.8769, 0.6326], ["Al", 0.6994, 0.7474, 0.7118], ["Al", 0.0139, 0.8919, 0.7414], ["O", 0.3958, 0.817, 0.6686], ["O", 0.3441, 0.1925, 0.6207], ["Al", 0.4014, 0.7656, 0.885], ["N", 0.588, 0.6254, 0.8118], ["O", 0.1442, 0.8694, 0.8628], ["Al", 0.1923, 0.0205, 0.9493], ["Al", 0.6591, 0.2973, 0.8892], ["O", 0.7856, 0.2853, 0.8216], ["O", 0.0442, 0.0387, 0.9597], ["Al", 0.658, 0.9883, 0.7344], ["O", 0.3761, 0.7305, 0.9586], ["Ba", 0.3198, 0.2257, 0.8758], ["N", 0.6867, 0.6327, 0.9118], ["N", 0.1953, 0.6265, 0.8733], ["Al", 0.6738, 0.1701, 0.9467], ["O", 0.6214, 0.2607, 0.6213], ["O", 0.9563, 0.3577, 0.7067], ["O", 0.3342, 0.3237, 0.7275], ["O", 0.7156, 0.1936, 0.6771], ["O", 0.4963, 0.0365, 0.8124], ["Al", 0.7616, 0.278, 0.6436], ["Al", 0.4356, 0.5981, 0.8311], ["O", 0.5831, 0.5623, 0.7072], ["Al", 0.4428, 0.1122, 0.6323], ["O", 0.9198, 0.1199, 0.6674], ["Al", 0.0046, 0.3805, 0.9518], ["Al", 0.0084, 0.2692, 0.8964], ["O", 0.6453, 0.8218, 0.622], ["Al", 0.2354, 0.7811, 0.8505], ["Ba", 0.5719, 0.2985, 0.7093], ["N", 0.176, 0.8494, 0.9615], ["O", 0.9381, 0.6117, 0.7057], ["Al", 0.1842, 0.5242, 0.6341], ["Al", 0.1063, 0.8998, 0.8273], ["Al", 0.2879, 0.6764, 0.6896], ["Al", 0.0015, 0.6814, 0.948], ["O", 0.9994, 0.402, 0.9164], ["O", 0.3485, 0.176, 0.9615], ["O", 0.0832, 0.0389, 0.764], ["O", 0.1402, 0.559, 0.6679], ["O", 0.3868, 0.3797, 0.6694], ["Al", 0.1462, 0.8537, 0.8995], ["O", 0.6362, 0.2913, 0.963], ["Al", 0.5089, 0.3245, 0.9467]]}, "structure_after_r2scan": {"lattice_angstrom": [[9.567, 5.524, 0.0], [-9.567, 5.524, 0.0], [0.0, 0.0, 48.226]], "sites_fractional": [["Ga", 0.0034, 0.5036, 0.5789], ["Ga", 0.1702, 0.8418, 0.5805], ["Ga", 0.9927, 0.998, 0.5842], ["Ga", 0.1632, 0.332, 0.5836], ["Ga", 0.3327, 0.6649, 0.5814], ["Ga", 0.3318, 0.1702, 0.581], ["Ga", 0.4946, 0.4963, 0.5814], ["Ga", 0.6656, 0.832, 0.5839], ["Ga", 0.4984, 0.9963, 0.5809], ["Ga", 0.658, 0.324, 0.5826], ["Ga", 0.837, 0.6665, 0.5805], ["Ga", 0.8299, 0.1701, 0.582], ["N", 0.1709, 0.6747, 0.5677], ["N", 0.3366, 0.0061, 0.5677], ["N", 0.1612, 0.1651, 0.5694], ["N", 0.3276, 0.4972, 0.5681], ["N", 0.4998, 0.8296, 0.5685], ["N", 0.499, 0.3328, 0.5676], ["N", 0.667, 0.6655, 0.5699], ["N", 0.829, 0.0008, 0.5694], ["N", 0.6637, 0.162, 0.5679], ["N", 0.8296, 0.4949, 0.569], ["N", 0.0, 0.8366, 0.568], ["N", 0.9997, 0.3339, 0.5683], ["Ga", 0.1683, 0.6687, 0.5276], ["Ga", 0.3342, 0.0014, 0.5277], ["Ga", 0.1654, 0.1664, 0.5287], ["Ga", 0.3319, 0.4991, 0.5281], ["Ga", 0.5004, 0.8328, 0.5282], ["Ga", 0.5001, 0.3331, 0.5278], ["Ga", 0.6664, 0.6669, 0.5286], ["Ga", 0.8327, 1.0, 0.5288], ["Ga", 0.6666, 0.166, 0.5279], ["Ga", 0.8319, 0.4986, 0.5281], ["Ga", 0.0003, 0.8348, 0.5279], ["Ga", 0.0004, 0.3326, 0.528], ["N", 0.0, 0.5, 0.5147], ["N", 0.1667, 0.8333, 0.5147], ["N", 0.0, 0.0, 0.5147], ["N", 0.1667, 0.3333, 0.5147], ["N", 0.3333, 0.6667, 0.5147], ["N", 0.3333, 0.1667, 0.5147], ["N", 0.5, 0.5, 0.5147], ["N", 0.6667, 0.8333, 0.5147], ["N", 0.5, 0.0, 0.5147], ["N", 0.6667, 0.3333, 0.5147], ["N", 0.8333, 0.6667, 0.5147], ["N", 0.8333, 0.1667, 0.5147], ["Ga", 0.0, 0.5, 0.4741], ["Ga", 0.1667, 0.8333, 0.4741], ["Ga", 0.0, 0.0, 0.4741], ["Ga", 0.1667, 0.3333, 0.4741], ["Ga", 0.3333, 0.6667, 0.4741], ["Ga", 0.3333, 0.1667, 0.4741], ["Ga", 0.5, 0.5, 0.4741], ["Ga", 0.6667, 0.8333, 0.4741], ["Ga", 0.5, 0.0, 0.4741], ["Ga", 0.6667, 0.3333, 0.4741], ["Ga", 0.8333, 0.6667, 0.4741], ["Ga", 0.8333, 0.1667, 0.4741], ["N", 0.1667, 0.6667, 0.4608], ["N", 0.3333, 1.0, 0.4608], ["N", 0.1667, 0.1667, 0.4608], ["N", 0.3333, 0.5, 0.4608], ["N", 0.5, 0.8333, 0.4608], ["N", 0.5, 0.3333, 0.4608], ["N", 0.6667, 0.6667, 0.4608], ["N", 0.8333, 1.0, 0.4608], ["N", 0.6667, 0.1667, 0.4608], ["N", 0.8333, 0.5, 0.4608], ["N", 0.0, 0.8333, 0.4608], ["N", 1.0, 0.3333, 0.4608], ["Ga", 0.1667, 0.6667, 0.4202], ["Ga", 0.3333, 1.0, 0.4202], ["Ga", 0.1667, 0.1667, 0.4202], ["Ga", 0.3333, 0.5, 0.4202], ["Ga", 0.5, 0.8333, 0.4202], ["Ga", 0.5, 0.3333, 0.4202], ["Ga", 0.6667, 0.6667, 0.4202], ["Ga", 0.8333, 1.0, 0.4202], ["Ga", 0.6667, 0.1667, 0.4202], ["Ga", 0.8333, 0.5, 0.4202], ["Ga", 0.0, 0.8333, 0.4202], ["Ga", 1.0, 0.3333, 0.4202], ["N", 0.0, 0.5, 0.407], ["N", 0.1667, 0.8333, 0.407], ["N", 0.0, 0.0, 0.407], ["N", 0.1667, 0.3333, 0.407], ["N", 0.3333, 0.6667, 0.407], ["N", 0.3333, 0.1667, 0.407], ["N", 0.5, 0.5, 0.407], ["N", 0.6667, 0.8333, 0.407], ["N", 0.5, 0.0, 0.407], ["N", 0.6667, 0.3333, 0.407], ["N", 0.8333, 0.6667, 0.407], ["N", 0.8333, 0.1667, 0.407], ["Ga", 0.0, 0.5, 0.3664], ["Ga", 0.1667, 0.8333, 0.3664], ["Ga", 0.0, 0.0, 0.3664], ["Ga", 0.1667, 0.3333, 0.3664], ["Ga", 0.3333, 0.6667, 0.3664], ["Ga", 0.3333, 0.1667, 0.3664], ["Ga", 0.5, 0.5, 0.3664], ["Ga", 0.6667, 0.8333, 0.3664], ["Ga", 0.5, 0.0, 0.3664], ["Ga", 0.6667, 0.3333, 0.3664], ["Ga", 0.8333, 0.6667, 0.3664], ["Ga", 0.8333, 0.1667, 0.3664], ["N", 0.1667, 0.6667, 0.3531], ["N", 0.3333, 1.0, 0.3531], ["N", 0.1667, 0.1667, 0.3531], ["N", 0.3333, 0.5, 0.3531], ["N", 0.5, 0.8333, 0.3531], ["N", 0.5, 0.3333, 0.3531], ["N", 0.6667, 0.6667, 0.3531], ["N", 0.8333, 1.0, 0.3531], ["N", 0.6667, 0.1667, 0.3531], ["N", 0.8333, 0.5, 0.3531], ["N", 0.0, 0.8333, 0.3531], ["N", 1.0, 0.3333, 0.3531], ["H", 0.3333, 1.0, 0.332], ["H", 0.1667, 0.1667, 0.332], ["H", 0.3333, 0.5, 0.332], ["H", 0.5, 0.8333, 0.332], ["H", 0.6667, 0.6667, 0.332], ["H", 0.6667, 0.1667, 0.332], ["H", 0.8333, 0.5, 0.332], ["H", 0.0, 0.8333, 0.332], ["H", 1.0, 0.3333, 0.332], ["Ga", 0.0016, 0.5046, 0.0025], ["Ga", 0.1666, 0.8336, 0.0007], ["Ga", 0.0003, 0.0045, 0.9982], ["Ga", 0.1659, 0.337, 0.9992], ["Ga", 0.3384, 0.6691, 0.9979], ["Ga", 0.3344, 0.1679, 0.0008], ["Ga", 0.5044, 0.4982, 0.0002], ["Ga", 0.669, 0.8269, 0.9991], ["Ga", 0.5026, 0.9966, 0.0004], ["Ga", 0.6654, 0.3297, 0.0007], ["Ga", 0.8344, 0.6672, 0.002], ["Ga", 0.8356, 0.1703, 0.0006], ["N", 0.1726, 0.669, 0.0134], ["N", 0.3371, 0.0007, 0.0128], ["N", 0.168, 0.1698, 0.0127], ["N", 0.3382, 0.5032, 0.0117], ["N", 0.5027, 0.8327, 0.0131], ["N", 0.5002, 0.3305, 0.014], ["N", 0.6678, 0.6624, 0.0148], ["N", 0.8344, 0.0017, 0.0121], ["N", 0.6658, 0.1634, 0.0135], ["N", 0.8306, 0.4971, 0.0139], ["N", 0.0012, 0.8377, 0.0134], ["N", 0.9985, 0.3356, 0.0145], ["Ga", 0.1685, 0.6673, 0.0539], ["Ga", 0.3343, 0.0003, 0.0538], ["Ga", 0.1664, 0.1671, 0.0534], ["Ga", 0.3341, 0.5009, 0.053], ["Ga", 0.5003, 0.8329, 0.0535], ["Ga", 0.5, 0.3333, 0.0542], ["Ga", 0.6665, 0.6661, 0.0544], ["Ga", 0.8336, 0.9999, 0.0532], ["Ga", 0.6665, 0.166, 0.054], ["Ga", 0.8325, 0.4994, 0.0543], ["Ga", 0.0001, 0.8346, 0.0538], ["Ga", 0.9998, 0.3333, 0.0543], ["N", 0.0, 0.5, 0.0671], ["N", 0.1667, 0.8333, 0.0671], ["N", 0.0, 0.0, 0.0671], ["N", 0.1667, 0.3333, 0.0671], ["N", 0.3333, 0.6667, 0.0671], ["N", 0.3333, 0.1667, 0.0671], ["N", 0.5, 0.5, 0.0671], ["N", 0.6667, 0.8333, 0.0671], ["N", 0.5, 0.0, 0.0671], ["N", 0.6667, 0.3333, 0.0671], ["N", 0.8333, 0.6667, 0.0671], ["N", 0.8333, 0.1667, 0.0671], ["Ga", 0.0, 0.5, 0.1077], ["Ga", 0.1667, 0.8333, 0.1077], ["Ga", 0.0, 0.0, 0.1077], ["Ga", 0.1667, 0.3333, 0.1077], ["Ga", 0.3333, 0.6667, 0.1077], ["Ga", 0.3333, 0.1667, 0.1077], ["Ga", 0.5, 0.5, 0.1077], ["Ga", 0.6667, 0.8333, 0.1077], ["Ga", 0.5, 0.0, 0.1077], ["Ga", 0.6667, 0.3333, 0.1077], ["Ga", 0.8333, 0.6667, 0.1077], ["Ga", 0.8333, 0.1667, 0.1077], ["N", 0.1667, 0.6667, 0.121], ["N", 0.3333, 1.0, 0.121], ["N", 0.1667, 0.1667, 0.121], ["N", 0.3333, 0.5, 0.121], ["N", 0.5, 0.8333, 0.121], ["N", 0.5, 0.3333, 0.121], ["N", 0.6667, 0.6667, 0.121], ["N", 0.8333, 1.0, 0.121], ["N", 0.6667, 0.1667, 0.121], ["N", 0.8333, 0.5, 0.121], ["N", 0.0, 0.8333, 0.121], ["N", 1.0, 0.3333, 0.121], ["Ga", 0.1667, 0.6667, 0.1616], ["Ga", 0.3333, 1.0, 0.1616], ["Ga", 0.1667, 0.1667, 0.1616], ["Ga", 0.3333, 0.5, 0.1616], ["Ga", 0.5, 0.8333, 0.1616], ["Ga", 0.5, 0.3333, 0.1616], ["Ga", 0.6667, 0.6667, 0.1616], ["Ga", 0.8333, 1.0, 0.1616], ["Ga", 0.6667, 0.1667, 0.1616], ["Ga", 0.8333, 0.5, 0.1616], ["Ga", 0.0, 0.8333, 0.1616], ["Ga", 1.0, 0.3333, 0.1616], ["N", 0.0, 0.5, 0.1748], ["N", 0.1667, 0.8333, 0.1748], ["N", 0.0, 0.0, 0.1748], ["N", 0.1667, 0.3333, 0.1748], ["N", 0.3333, 0.6667, 0.1748], ["N", 0.3333, 0.1667, 0.1748], ["N", 0.5, 0.5, 0.1748], ["N", 0.6667, 0.8333, 0.1748], ["N", 0.5, 0.0, 0.1748], ["N", 0.6667, 0.3333, 0.1748], ["N", 0.8333, 0.6667, 0.1748], ["N", 0.8333, 0.1667, 0.1748], ["Ga", 0.0, 0.5, 0.2154], ["Ga", 0.1667, 0.8333, 0.2154], ["Ga", 0.0, 0.0, 0.2154], ["Ga", 0.1667, 0.3333, 0.2154], ["Ga", 0.3333, 0.6667, 0.2154], ["Ga", 0.3333, 0.1667, 0.2154], ["Ga", 0.5, 0.5, 0.2154], ["Ga", 0.6667, 0.8333, 0.2154], ["Ga", 0.5, 0.0, 0.2154], ["Ga", 0.6667, 0.3333, 0.2154], ["Ga", 0.8333, 0.6667, 0.2154], ["Ga", 0.8333, 0.1667, 0.2154], ["N", 0.1667, 0.6667, 0.2287], ["N", 0.3333, 1.0, 0.2287], ["N", 0.1667, 0.1667, 0.2287], ["N", 0.3333, 0.5, 0.2287], ["N", 0.5, 0.8333, 0.2287], ["N", 0.5, 0.3333, 0.2287], ["N", 0.6667, 0.6667, 0.2287], ["N", 0.8333, 1.0, 0.2287], ["N", 0.6667, 0.1667, 0.2287], ["N", 0.8333, 0.5, 0.2287], ["N", 0.0, 0.8333, 0.2287], ["N", 1.0, 0.3333, 0.2287], ["H", 0.3333, 1.0, 0.2498], ["H", 0.1667, 0.1667, 0.2498], ["H", 0.3333, 0.5, 0.2498], ["H", 0.5, 0.8333, 0.2498], ["H", 0.6667, 0.6667, 0.2498], ["H", 0.6667, 0.1667, 0.2498], ["H", 0.8333, 0.5, 0.2498], ["H", 0.0, 0.8333, 0.2498], ["H", 1.0, 0.3333, 0.2498], ["Al", 0.5406, 0.8116, 0.9429], ["O", 0.7471, 0.6942, 0.8625], ["O", 0.9949, 0.5218, 0.9637], ["O", 0.0109, 0.7218, 0.7541], ["Al", 0.8269, 0.1599, 0.6924], ["Al", 0.473, 0.815, 0.6371], ["O", 0.2849, 0.8254, 0.9103], ["O", 0.2619, 0.2749, 0.7835], ["Al", 0.5011, 0.9842, 0.6785], ["O", 0.1363, 0.3625, 0.9639], ["Al", 0.1585, 0.2444, 0.8131], ["O", 0.3737, 0.1197, 0.7528], ["Al", 0.7951, 0.6029, 0.8895], ["O", 0.1375, 0.0548, 0.8219], ["O", 0.7452, 0.7833, 0.6777], ["O", 0.5193, 0.2894, 0.9118], ["Ba", 0.8742, 0.2702, 0.7623], ["N", 0.8368, 0.4393, 0.6564], ["O", 0.6059, 0.9212, 0.6629], ["O", 0.8387, 0.6605, 0.9634], ["Al", 0.0583, 0.7609, 0.6964], ["Al", 0.61, 0.692, 0.8855], ["Al", 0.3494, 0.8448, 0.8002], ["Al", 0.6789, 0.6421, 0.9476], ["Al", 0.3717, 0.4304, 0.7019], ["O", 0.404, 0.0611, 0.6665], ["O", 0.4612, 0.4615, 0.6179], ["N", 0.9744, 0.6602, 0.9097], ["O", 0.5171, 0.9842, 0.9577], ["O", 0.7852, 0.5297, 0.8208], ["O", 0.523, 0.171, 0.8625], ["N", 0.6596, 0.7849, 0.9621], ["N", 0.8013, 0.4411, 0.8764], ["N", 0.3315, 0.824, 0.7632], ["O", 0.0309, 0.7517, 0.6602], ["Al", 0.9805, 0.1596, 0.635], ["N", 0.958, 0.2869, 0.8631], ["O", 0.4519, 0.6406, 0.8668], ["Al", 0.7348, 0.6574, 0.8247], ["O", 0.537, 0.4742, 0.9628], ["Al", 0.4336, 0.999, 0.7505], ["O", 0.1102, 0.5462, 0.7673], ["O", 0.1795, 0.8952, 0.6181], ["N", 0.1657, 0.7758, 0.8143], ["O", 0.7299, 0.423, 0.7508], ["O", 0.7932, 0.0608, 0.7216], ["Al", 0.839, 0.425, 0.8371], ["O", 0.4522, 0.9533, 0.6183], ["N", 0.9569, 0.1458, 0.8085], ["Ba", 0.6488, 0.54, 0.6545], ["Ba", 0.4055, 0.5832, 0.7629], ["Al", 0.2457, 0.174, 0.7544], ["O", 0.5888, 0.7878, 0.7316], ["O", 0.3178, 0.5518, 0.7055], ["O", 0.831, 0.2105, 0.9622], ["O", 0.3894, 0.8626, 0.8592], ["O", 0.4934, 0.9843, 0.7149], ["Al", 0.9874, 0.5113, 0.8919], ["O", 0.3198, 0.6619, 0.8125], ["O", 0.6108, 0.0623, 0.7604], ["Ba", 0.5623, 0.3151, 0.7952], ["N", 0.9631, 0.9865, 0.6242], ["Al", 0.1634, 0.7055, 0.7489], ["O", 0.0751, 0.9091, 0.7107], ["N", 0.5556, 0.828, 0.905], ["O", 0.1799, 0.7158, 0.7117], ["Al", 0.7547, 0.9105, 0.6545], ["O", 0.0488, 0.5375, 0.6161], ["Al", 0.1174, 0.4365, 0.8501], ["Al", 0.3162, 0.8395, 0.9454], ["Al", 0.9445, 0.4633, 0.6865], ["O", 0.6714, 0.1496, 0.91], ["Al", 0.1338, 0.6022, 0.8016], ["O", 0.8079, 0.7323, 0.7351], ["N", 0.2464, 0.3928, 0.8368], ["O", 0.8446, 0.195, 0.6209], ["Al", 0.015, 0.0578, 0.9216], ["Al", 0.6911, 0.0087, 0.8934], ["N", 0.1539, 0.3273, 0.6253], ["Al", 0.8434, 0.5887, 0.7394], ["Al", 0.3225, 0.321, 0.6352], ["N", 0.1288, 0.9865, 0.9128], ["O", 0.3335, 0.6501, 0.6207], ["O", 0.6885, 0.0353, 0.8569], ["O", 0.8892, 0.6847, 0.6181], ["Al", 0.5267, 0.0317, 0.8457], ["O", 0.1203, 0.2292, 0.9095], ["O", 0.0187, 0.4813, 0.8252], ["Al", 0.8474, 0.1721, 0.835], ["Al", 0.9594, 0.5933, 0.6385], ["Al", 0.9792, 0.9992, 0.799], ["O", 0.8611, 0.0573, 0.9073], ["O", 0.9049, 0.8246, 0.8134], ["Al", 0.0158, 0.8574, 0.6333], ["Al", 0.6745, 0.7209, 0.7118], ["Al", 0.9884, 0.8654, 0.7418], ["O", 0.3624, 0.7947, 0.6671], ["O", 0.3256, 0.1703, 0.6202], ["Al", 0.3753, 0.738, 0.8845], ["N", 0.5586, 0.5917, 0.8115], ["O", 0.1176, 0.8428, 0.8625], ["Al", 0.1795, 0.0085, 0.9486], ["Al", 0.6377, 0.2742, 0.8886], ["O", 0.7582, 0.2576, 0.8216], ["O", 0.0323, 0.0263, 0.9599], ["Al", 0.6266, 0.9596, 0.7337], ["O", 0.3632, 0.719, 0.9588], ["Ba", 0.2956, 0.2059, 0.8748], ["N", 0.6662, 0.6129, 0.9117], ["N", 0.1698, 0.5999, 0.8733], ["Al", 0.6637, 0.158, 0.9463], ["O", 0.6277, 0.2722, 0.6187], ["O", 0.9299, 0.3277, 0.7055], ["O", 0.3072, 0.2984, 0.7272], ["O", 0.6834, 0.1668, 0.6746], ["O", 0.4688, 0.0084, 0.8122], ["Al", 0.7427, 0.2629, 0.6423], ["Al", 0.4087, 0.5681, 0.831], ["O", 0.5602, 0.5359, 0.7071], ["Al", 0.3488, 0.0274, 0.633], ["O", 0.8907, 0.0911, 0.6663], ["Al", 0.996, 0.369, 0.9511], ["Al", 0.9826, 0.2442, 0.8965], ["O", 0.6371, 0.8195, 0.622], ["Al", 0.2078, 0.7528, 0.8502], ["Ba", 0.5354, 0.2662, 0.7093], ["N", 0.1631, 0.8375, 0.9612], ["O", 0.9145, 0.5869, 0.7056], ["Al", 0.1715, 0.5063, 0.6344], ["Al", 0.0787, 0.8715, 0.8269], ["Al", 0.2663, 0.6565, 0.6896], ["Al", 0.9877, 0.6674, 0.9474], ["O", 0.9781, 0.3812, 0.9161], ["O", 0.3372, 0.1642, 0.9612], ["O", 0.0558, 0.013, 0.764], ["O", 0.1202, 0.5377, 0.6677], ["O", 0.3695, 0.3554, 0.6695], ["Al", 0.1248, 0.833, 0.899], ["O", 0.6271, 0.2808, 0.9626], ["Al", 0.4979, 0.3123, 0.9462]]}, "definitions": "The barrier for holes is the channel's valence edge less the insulator's, and that for electrons is the insulator's conduction edge less the channel's. By our own rule, the glass's valence edge passes over one filled level for every 20 anions, which in oxides usually puts it 0.2 to 0.7 eV under the highest, and with nitrogen can put it further. Its conduction edge passes over up to as many empty levels that are spread over fewer than ten atoms.", "run_times": ["r²SCAN and HSE06 on the channel's crystal (4 atoms): 11 s on 16 vCPUs (Intel Xeon).", "melt, quench and vibrations of the glass with PET-MAD, 6 runs (123 atoms): 1,304 to 2,643 s each on 4 vCPUs (AMD EPYC, Intel Xeon).", "r²SCAN relaxation of the glass in the DFT code, 6 runs (123 atoms): 203 to 426 s each on 16 vCPUs (AMD EPYC, Intel Xeon).", "levels of the glass in the DFT code, once with HSE06 and twice with dielectric-dependent PBE0, 6 runs (123 atoms): 145 to 244 s each on 16 vCPUs (AMD EPYC).", "melt and quench of the insulator on the channel with PET-MAD, 10 runs (308 atoms): 879 to 1,975 s each on 16 vCPUs (AMD EPYC, Intel Xeon).", "r²SCAN relaxation of the stack in the DFT code, 10 runs (398 atoms): 389 to 859 s each on 16 vCPUs (AMD EPYC, Intel Xeon)."]}